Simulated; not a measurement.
{"formula": "In", "space_group": "Cmce", "property": "plasma frequency and Fermi velocity", "method": {"name": "r²SCAN", "program": "The DFT code and BoltzTraP2 26.3.1", "known_error": "In our tests on 28 metals, its plasma frequencies missed the measured ones by 13% in the median and were mostly too high, most of all in the magnets Fe and FeSn, at 1.7 and 2.6 times the measured."}, "notes": ["BoltzTraP2 interpolated the bands from 14313 irreducible k-points. The sums over the Fermi surface are at 300 K, without spin–orbit coupling. The plasma frequency is Drude's, unscreened. All electrons are taken to have one mean free path λ, which isn't calculated. Correlations that make electrons heavier are left out."], "structure": {"cell": {"a": 5.137, "b": 8.716, "c": 5.159}, "sites": [["In", "8f", 0, 0.1563, 0.0846]], "relaxed_in": "r²SCAN", "starting_structure": "a calculated one from the Open Quantum Materials Database"}, "values": {"plasma_frequency_eV": 4.94, "rms_fermi_velocity_1e5_m_per_s": 10.8, "resistivity_times_mean_free_path_1e-16_ohm_m2": 23.8, "lowest_plasma_frequency_eV": 2.64, "highest_plasma_frequency_eV": 6.81, "resistivity_times_mean_free_path_along_best_axis_1e-16_ohm_m2": 13.3, "resistivity_times_mean_free_path_along_worst_axis_1e-16_ohm_m2": 62.5}, "measured": ["Measured on In (I4/mmm): plasma energy 10.9 eV (unrestricted Drude plus two-Lorentz fit)."], "ground_state": {"method": "r²SCAN", "program": "dft", "energy_above_hull_meV_per_atom": 0, "magnetic_order": "none"}, "notes_on_the_results": {"notes": ["The plasma frequency is 6.81 eV along a, 4.46 along c and 2.64 along b, with a root mean square of 4.94. On their own k-mesh, these sums have 0.23 states per eV and atom at the Fermi level.", "The resistivity times λ is 13.3 × 10⁻¹⁶ Ω m² along a, 28.7 along c and 62.5 along b, with a harmonic mean of 23.8."]}, "run_times": {"this_property": ["r²SCAN single point with band energies, 7 runs (4 atoms, 384 k-points): from 12 s (bands at 125 k-points) to 22 s (bands at 320 k-points) on 4 vCPUs (Intel Xeon), summing to 2.0 min.", "r²SCAN single point with band energies, 8 runs (4 atoms, 384 k-points): from 8 s (bands at 728 k-points) to 29 s (bands at 3,578 k-points) on 16 vCPUs (Intel Xeon), summing to 3.0 min.", "BoltzTraP2, band interpolation and Boltzmann transport, 4 runs (4 atoms): from 9 s (5 bands, 125 irreducible k-points) to 33 s (6 bands, 1,976 irreducible k-points) on 4 vCPUs (AMD EPYC), summing to 65 s.", "BoltzTraP2, band interpolation and Boltzmann transport, 2 runs (4 atoms, 6 bands): 99 s (5,148 irreducible k-points) and 15 min (14,313 irreducible k-points) on 32 vCPUs.", "Together these used 10 vCPU-hours."]}}